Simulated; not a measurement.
{"formula": "NiFeTe3", "space_group": "P-6c2", "property": "Bader charges", "method": {"name": "r²SCAN, with Bader's analysis of the density", "program": "our DFT code", "known_error": "In our tests on over 100 crystals, our DFT code's and VASP's mean charges of an element differed by 0.01 e in the median, and by about 0.3 e at most, in perchlorates, where our DFT code's match a calculation with all the electrons."}, "notes": ["A Bader charge is not an oxidation state: in a salt it's usually smaller, and in an alloy it also counts how the atoms share the space.", "Our own script averages the atoms' charges, and gives any maximum of the density on a bond between two like atoms of a non-metal or metalloid to those atoms.", "Electrons between the atoms, as in an electride, count as an atom's unless the density has a maximum there.", "The values leave out spin–orbit coupling.", "The remaining notes are on the crystal's structure and ground state.", "r²SCAN can give a metal moments that are too large, or that the real one lacks, and can choose the wrong order."], "caution": "The crystal's structure or ground state is in some doubt; see the notes after the results.", "structure": {"cell": {"a": 6.892, "c": 5.379}, "sites": [["Ni", "2a", 0, 0, 0], ["Fe", "2c", "1/3", "2/3", 0], ["Te", "6k", 0.3351, 0.0117, 0.25]], "relaxed_in": "r²SCAN", "starting_structure": "a calculated one from the Alexandria database"}, "values": {"mean_charges_e": {"Ni": 0.12, "Fe": 0.51, "Te": -0.21}, "mean_basin_volumes_Å3": {"Ni": 12.0, "Fe": 12.4, "Te": 28.7}}, "ground_state": {"method": "r²SCAN", "program": "our DFT code", "energy_above_hull_meV_per_atom": 114, "magnetic_order": "antiferromagnetic"}, "notes_on_the_results": {"notes": ["The remaining notes are on the crystal's structure and ground state.", "In its magnetic order, a distortion strains the crystal by up to 0.4% and shifts atoms by up to 0.02 Å, which is averaged out in the structure that is given."]}, "run_times": {"this_property": ["Our DFT code, r²SCAN single point with Bader charges (20 atoms, 384 k-points, spin-polarised): 3.0 min on 16 vCPUs (AMD EPYC)."]}}